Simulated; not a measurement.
{"formula": "BaSrH2Cl2", "space_group": "P4mm", "property": "relaxed structure and formation energy", "method": {"name": "r²SCAN", "program": "dft", "known_error": "On oxides and halides in our tests, it missed measured formation enthalpies by 0.07 eV per atom and volumes by 1% on average. Its competing phases and elements may have used any of our builds. Put on one zero, their energies agreed within 0.13 meV per atom in nine of ten, but about one magnetic run in fifty ended in another state."}, "notes": ["A learned potential took the relaxation's first steps, and DFT finished it. No distortion of lower symmetry was looked for, except any that an order of spins or orbitals brings, so the crystal may be unstable against one.", "The hull is built from a list of measured and predicted phases of these elements, in the same method. Most of those were relaxed by a learned potential and then loosely by DFT, which in a few left the potential's cell as it was.", "The formation energy leaves out zero-point energy, which matters with so much hydrogen.", "A label such as Cl1 counts that element's sites, in the structure's order.", "The formation energy is relative to bcc Ba, fcc Sr (ferromagnetic in r²SCAN, unlike the real metal; the moments lower that metal by about 8 meV per Sr atom), H₂ molecules and Cl₂ molecules.", "Our list of phases has no other structure of this formula, so none was compared.", "The gap in r²SCAN is typically 20 to 30% too narrow, by our tests."], "values": {"formation_energy_eV_per_atom": -1.828, "energy_above_hull_meV_per_atom": 13, "cohesive_energy_eV_per_atom": 3.68, "band_gap_eV": 4.16, "gap_is_direct": true, "least_direct_gap_eV": 4.16, "density_g_per_cm3": 3.83, "volume_Å3_per_atom": 21.5, "magnetic_order": "none", "dimensions_of_bonding": 3, "is_polar": true, "nearest_neighbours_Å": {"Sr–H": 2.54, "Ba–H": 2.62, "Sr–Cl": 3.09}, "neighbours": {"Ba": "4 H at 2.62 Å and 5 Cl (4 at 3.21 and 1 at 3.23 Å) [1 more Cl at 3.89 Å]", "Sr": "4 H at 2.54 Å and 5 Cl (1 at 3.09 and 4 at 3.16 Å)", "H": "2 Sr at 2.54 Å and 2 Ba at 2.62 Å", "Cl1": "4 Sr at 3.16 Å and 1 Ba at 3.23 Å", "Cl2": "1 Sr at 3.09 Å and 4 Ba at 3.21 Å"}, "lowest_mixture_of_other_formulas": [{"formula": "BaHCl", "space_group": "P4/nmm", "share_of_atoms": 0.5, "formation_energy_eV_per_atom": -1.859, "structure_is_from": "the Materials Project"}, {"formula": "SrHCl", "space_group": "P4/nmm", "share_of_atoms": 0.5, "formation_energy_eV_per_atom": -1.821, "structure_is_from": "the Materials Project"}], "energy_above_that_mixture_meV_per_atom": 13}, "structure": {"cell": {"a": 4.257, "c": 7.116}, "sites": [["Ba", "1a", 0, 0, 0], ["Sr", "1b", 0.5, 0.5, 0.4108], ["H", "2c", 0.5, 0, 0.2156], ["Cl", "1a", 0, 0, 0.546], ["Cl", "1b", 0.5, 0.5, 0.8445]], "relaxed_in": "r²SCAN", "before_relaxation": {"source": "a calculated one from the Open Quantum Materials Database", "space_group": "P4mm", "cell": {"a": 4.253, "c": 7.125}, "sites": [["Ba", "1a", 0, 0, 0], ["Sr", "1b", 0.5, 0.5, 0.4106], ["H", "2c", 0.5, 0, 0.2164], ["Cl", "1a", 0, 0, 0.5457], ["Cl", "1b", 0.5, 0.5, 0.8449]]}}, "notes_on_the_results": {"notes": ["Through its 4 H and 5 Cl, Ba shares faces with 4 Ba, edges with 8 Sr, and corners with 4 Ba. Through its 4 H and 5 Cl, Sr shares faces with 4 Sr, edges with 8 Ba, and corners with 4 Sr.", "No moments survive from a start with parallel spins.", "The band gap is direct, at Z."]}, "run_times": {"relaxation_and_ground_state": ["The learned potential PET-MAD, first guess at the structure, which DFT may not use (6 atoms): 21 s on 4 vCPUs (AMD EPYC).", "r²SCAN single point, 2 runs (6 atoms): 5 s (294 k-points) and 11 s (64 k-points, spin-polarised) on 4 vCPUs (Intel Xeon).", "r²SCAN relaxation (6 atoms, 64 k-points, 5 steps): 10 s on 4 vCPUs (Intel Xeon).", "r²SCAN single point with band energies, 2 runs (6 atoms, 64 k-points): 7 s (bands at 18 k-points) and 15 s (bands at 65 k-points) on 4 vCPUs (Intel Xeon).", "Together these used 4.6 vCPU-minutes."]}}